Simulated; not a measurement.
{"formula": "AlI3", "space_group": "P2_1/c", "property": "relaxed structure and ground state", "method": {"name": "r²SCAN", "program": "ABINIT 10.8.3", "in_general": "The crystal is relaxed with density functional theory in ABINIT, a plane-wave PAW code, using r²SCAN, a meta-GGA functional, with spin. DFT starts from a learned potential's guess (PET-MAD or PET-OMat) where that lies near the starting structure, and from the starting structure too where the guess goes far. A few collinear magnetic orders are tried wherever a moment survives, and the relaxation keeps the starting symmetry unless such an order lowers it. All this is at 0 K, for perfectly ordered crystals, without zero-point energy, spin–orbit coupling, a Hubbard U or long-range dispersion forces. ABINIT's PAW files are the JTH set, which was made with PBE.", "caveats": ["Spin–orbit coupling, which is left out, may narrow this gap. In our tests on 207 iodides, pooled over methods from PBE and r²SCAN to hybrids and G₀W₀, it took 0.2 eV off the gap in the median, and up to 0.5."]}, "values": {"volume_Å3_per_atom": 45.19, "density_g_per_cm3": 3.74, "formation_energy_eV_per_atom": -0.771, "band_gap_eV": 3.58, "least_direct_gap_eV": 3.6, "magnetic_order": "none"}, "structure": {"cell": {"a": 9.84, "b": 6.313, "c": 12.245, "beta": 108.06}, "sites": [["Al", "4e", 0.1914, 0.0032, 0.0474], ["I", "4e", 0.0014, 0.7214, 0.3862], ["I", "4e", 0.3215, 0.2561, 0.454], ["I", "4e", 0.3269, 0.7332, 0.7059]], "relaxed_in": "r²SCAN", "starting_structure": "a measured one from the Crystallography Open Database", "before_relaxation": {"space_group": "P2_1/c", "cell": {"a": 9.591, "b": 6.069, "c": 11.902, "beta": 108.05}, "sites": [["Al", "4e", 0.1947, 0.0019, 0.0485], ["I", "4e", 0.0008, 0.7312, 0.3833], ["I", "4e", 0.3274, 0.2495, 0.4538], ["I", "4e", 0.3295, 0.7448, 0.7094]]}}, "measured": ["Measured at an unlisted temperature: a = 9.591 Å, b = 6.069 Å, c = 11.902 Å and β = 108.05° (Zeitschrift für Kristallographie 219, 88, 2004; COD 8104000). The relaxed volume is 9.8% larger. In the measured cell, the relaxed fractional coordinates put every atom within 0.09 Å of its measured place."], "notes_on_the_results": {"notes": ["Relaxed AlI₃: space group P2_1/c, 16 atoms in the primitive cell, 45.19 Å³ per atom, 3.74 g/cm³", "Neighbours: Al has 4 I (2 at 2.48 and 2 at 2.67 Å) [AlI₄ tetrahedron, angles 96 to 120°]. I1 has 2 Al at 2.67 Å (84° apart). I2 has 1 Al at 2.48 Å. I3 has 1 Al at 2.48 Å. The shortest Al–Al distance is 3.58 Å.", "The strongest bonds, judged by their lengths, form separate Al₂I₆ groups, and the shortest contact between those is I–I at 4.34 Å.", "Formation energy: −0.771 eV per atom, from fcc Al (space group Fm-3m) and solid I₂ (space group Cmce).", "Magnetism: no moments survive from a start with parallel spins.", "Band gap (r²SCAN): 3.58 eV, indirect, from a point near k = (0.44, 0.44, 0.15) to Γ. The least direct gap is 3.60 eV, at Γ. Spin–orbit coupling, which is left out, may narrow this gap. In our tests on 207 iodides, pooled over methods from PBE and r²SCAN to hybrids and G₀W₀, it took 0.2 eV off the gap in the median, and up to 0.5. Here k is in the reciprocal axes of the conventional cell."]}, "run_times": {"this_calculation": ["ABINIT, r²SCAN single point (16 atoms, 9 k-points, spin-polarised, light settings): 4.0 min on 16 vCPUs (Intel Xeon).", "The learned potential PET-OMat, finite-difference Hessian to precondition DFT's relaxation, 2 runs (16 atoms): 9 to 10 s each on 4 vCPUs.", "ABINIT, r²SCAN relaxation, 2 runs (16 atoms): 10 min (9 k-points, 4 steps) and 18 min (36 k-points, 3 steps) on 16 vCPUs (Intel Xeon).", "ABINIT, r²SCAN single point with band energies (16 atoms, 18 k-points, bands at 100 k-points): 17 min on 16 vCPUs (Intel Xeon).", "Together these used 13 vCPU-hours."]}}